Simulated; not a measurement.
{"formula": "RuO2F", "space_group": "Pnna", "property": "magnetic ground state among collinear orders", "method": {"name": "r²SCAN", "program": "dft", "known_error": "On insulators without a U in our tests, it told rightly whether a magnet has a net moment or is an antiferromagnet in 124 of 135, missed measured ordered moments by 0.4 μB on average, and gave an order to 9 of 22 that really have none. Its competing phases and elements may have used any of our builds. Put on one zero, their energies agreed within 0.13 meV per atom in nine of ten, but about one magnetic run in fifty ended in another state."}, "notes": ["The moments are spins alone, and a site's is that within a sphere whose radius is about 0.4 of its atom's shortest bond. That holds only a third to three quarters of a 4d or 5d ion's spin."], "caution": "Some of these results are doubtful; see the notes after them.", "structure": {"cell": {"a": 5.279, "b": 4.712, "c": 8.574}, "sites": [["Ru", "4c", 0.25, 0, 0.0744], ["O", "8e", 0.0616, 0.2088, 0.9339], ["F", "4d", 0.1146, 0.25, 0.25]], "relaxed_in": "r²SCAN", "starting_structure": "a calculated one from the Alexandria database"}, "values": {"magnetic_order": "antiferromagnetic", "kind_of_order_is_decided_in_this_method": true, "net_moment_μB_per_formula_unit": 0.0, "site_moments_μB": {"Ru": [1.2, -1.2]}, "list_of_orders": [{"order": "the ground state's order (spins opposed in all of the Ru–Ru pairs at 2.93 Å and all at 3.82 Å)", "energy_meV_per_magnetic_atom": -294}, {"order": "spins opposed in all of the Ru–Ru pairs at 2.93 Å and half at 3.82 Å", "energy_meV_per_magnetic_atom": -289}, {"order": "spins opposed in all of the Ru–Ru pairs at 2.93 Å and none at 3.82 Å", "energy_meV_per_magnetic_atom": -280}, {"order": "spins opposed in none of the Ru–Ru pairs at 2.93 Å and half at 3.82 Å (0.5 μB on Ru)", "energy_meV_per_magnetic_atom": -0.9}, {"order": "parallel spins (0.5 μB on Ru)", "energy_meV_per_magnetic_atom": 0}]}, "ground_state": {"method": "r²SCAN", "program": "dft", "energy_above_hull_meV_per_atom": 67}, "notes_on_the_results": {"notes": ["By their coarse meshes of k-points, the list's energies can be several meV off.", "Spins are opposed in all of the Ru–Ru pairs at 2.93 Å and in all at 3.82 Å. The spins form alternating (110) layers, 1.8 Å apart.", "This is the lowest state found from 24 collinear starts. The list's distances and energies, per Ru, are from rougher runs with fewer k-points, on one structure close to the final one. With the two compared states relaxed and with the full k-points, this state lies 280 meV per Ru below parallel spins. The list leaves out further states, from +1.9 up. In the list, the states at −0.9 and 0 are metals.", "Without a U, the gap in r²SCAN of a compound with moments on an open d shell can be several times too narrow.", "The ground state leaves out spin–orbit coupling, which is strong on Ru, and can change or remove the moments, and with them the order and any gap."]}}